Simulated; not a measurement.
{"step": "HI* → H* + I*", "covered_by": "I*, 9 in the cell, or 6.5 a nm²", "face": "Al₃Ta(110)", "about": "Part of a network of reactions for the thermal atomic layer deposition of Al3Ta on itself. The slab was cut from the crystal at rev-vdW-DF2's lattice (a = 3.846, c = 8.550 Å), and is 8.1 Å thick, with its lowest 57% of atoms held and Al outermost. In rev-vdW-DF2 it had the lowest surface energy of 23 endings of 9 low-index faces that aren't polar, each in its smallest cell, at chemical potentials midway between those of the film's equilibria with its two neighbouring solids. In rev-vdW-DF2's tests of this slab with Cl, CO and an adatom, a finer k-mesh than the energies' moved an energy of adsorption by up to 0.01 eV (0.7%), a wider cell (where the site was the same) by 0.01 eV (0.6%), and more held layers by 0.04 eV (2.3%), where the percentages are of those energies' mean size.", "method": "Plane-wave PAW DFT in our DFT code. rev-vdW-DF2 made the structures and vibrations, from starts that learned potentials proposed, and r²SCAN+rVV10, optB88-vdW and RPBE are single points on those structures. optB88-vdW is close kin to rev-vdW-DF2, so their agreement shows little. RPBE has no dispersion, so it binds large fragments too weakly, to the slab and to each other. A star marks what is adsorbed. Energies are electronic, with no zero-point energy unless they say so. PET-MAD ran with D3 dispersion. The slab is Al66Ta18, with its lowest 48 atoms held, in a cell of 1.40 nm² by 27.5 Å, with a dipole correction. Its k-mesh is 2×2 shifted for structures and 3×3 for energies, which are extrapolated from a Gaussian smearing of 0.2 eV. Each energy had a search for lower electronic states. rev-vdW-DF2's also tested for a magnet, and the other methods have spin only where it found one. In a bond or a structure the slab's atoms are marked (s) and the layer's (l), and z is from the slab's highest atom under the layer alone. Atoms count as bonded within 1.22 times the sum of their covalent radii plus 0.1 Å, and hollows of different stacking aren't told apart. Wavenumbers are with the slab held still, so by the reduced mass the stretch of a bond to one of its atoms is too low, by up to about half where that atom is much the lighter. The layer is held still too, so the stretch of a heavy atom's bond to one of its light atoms can be several times too low. The layer's copies are spectators, and whatever the equation names is added to them. Every structure has that same count, which stay whole on the slab but are arranged anew, and its energy is taken against the layer alone, as its own search arranged it, which needn't be the lowest way. What is added can squeeze the spectators into the rest of a small cell, which can cost more than on a wide face at this coverage. Only a metal atom that is added, bare or in a complex, may bond to spectators, and not if one of its ligands is their like. Any other bond to one counts as another species, and so as another step. Whether such a layer would form, or last at a process's temperature, isn't tested here. Each reactant and product is at its lowest found, in a cell of its own with the whole layer.", "the_layer_alone_in_rev-vdW-DF2": {"copies_by_their_bonds": {"I to 2 Al": 4, "I to 1 Al": 3, "I to 2 Al and 1 Ta": 2}}, "search": "The learned potential PET-MAD began 18 scans and 40 guesses with the bonds half made, tried tops in 96 further arrangements of the spectators, and refined the lowest. DFT tried 2 of its lowest paths, and a lower one may exist. Moves between sites, of the spectators too, are taken to be faster than the step.", "known_errors": ["Against 15 barriers of small molecules on Ru, Rh, Ir and NiAl, derived from measurements (three are those of functionals that match molecular beams, one of them RPBE), the mean absolute error was 0.41 eV (46% of the mean size) in rev-vdW-DF2, 0.50 (55%) in r²SCAN+rVV10, 0.35 (39%) in optB88-vdW and 0.16 (18%) in RPBE. On average rev-vdW-DF2 put the 7 from the gas 0.56 eV (77%) too low, the 5 splittings on the surface 0.29 eV (31%) too low and the 3 recombinations 0.28 eV (22%) too high. In rev-vdW-DF2, 29 differences between them of over 0.2 eV (0.87 on average) were 58% off, and 86% had the right sign. So rev-vdW-DF2 missed our pass mark (0.2 eV and 25%, with differences under 50% off and 85% right in sign). RPBE met it. Trends between faces are barely tested. No measured case had a halogen, a precursor or a large ligand, or was on Mo or a silicide.", "That check is of clean faces. Among spectators only two values were checked, water's binding among O on Ru and CO's barrier to burning among O on Rh (with 0.44 of a layer, against the measured 0.5), and the mean absolute error was 0.18 eV (20% of the mean size) in rev-vdW-DF2, 0.33 (37%) in r²SCAN+rVV10, 0.18 (21%) in optB88-vdW and 0.27 (30%) in RPBE. These are too few for a pass.", "A lower arrangement may exist. A fragment that is no step's reactant has seldom had such a start.", "Of 161 random states and tops on covered faces, a search twice as long from another seed found one lower by over 0.1 eV for 29 (18%), by 1.12 eV at most, and only a higher one for 25. It found one for 1 of the 2 that had none.", "In 14 random cases with no spin in the narrower cells, VASP's r²SCAN+rVV10 gave the saddles' heights over their two ends within 0.008 eV of this program's on average (1.0% of their mean size), and 0.04 eV at worst."], "outcome": "The top is a saddle that was converged on DFT's forces, with a negative curvature along its mode. DFT relaxations from its two sides gave the structures before and after it. Those could stop at 0.05 eV/Å, so either may be a shelf and no true minimum.", "top_above_the_reactants_eV": {"covered": {"rev-vdW-DF2": 0.67, "r²SCAN+rVV10": 0.74, "optB88-vdW": 0.8, "RPBE": 1.27, "range": "0.60 eV, 69% of their mean size (0.13 eV without RPBE)"}}, "top_above_the_free_molecule_eV": {"covered": {"r²SCAN+rVV10": 0.46, "optB88-vdW": 0.47, "RPBE": 1.32, "signs": "agree"}}, "top_above_the_products_eV": {"covered": {"r²SCAN+rVV10": 1.15, "optB88-vdW": 0.96, "RPBE": 0.89}}, "reaction_energy_eV": {"covered": {"r²SCAN+rVV10": -0.4, "optB88-vdW": -0.16, "RPBE": 0.38, "signs": "differ, but only by RPBE's"}, "clean": {"rev-vdW-DF2": -1.38, "r²SCAN+rVV10": -1.46, "optB88-vdW": -1.42, "RPBE": -1.33}}, "rates": {"about": "By transition-state theory, at kT/h over the highest in free energy of the top and the two sides, with no tunnelling, diffusion or count of equivalent paths. Where two fragments meet, a constant is per site, and is to be multiplied by both coverages. The adsorbate's atoms vibrate harmonically on a rigid slab, with imaginary modes and those under 50 cm⁻¹ raised to that, which understates the entropy of what is loosely bound. They leave out the layer's own vibrations and the entropy of its arrangements.", "°C": [200, 300, 400], "forward": {"rev-vdW-DF2_zero_point_change_to_the_top_eV": -0.09, "rev-vdW-DF2_prefactor_over_the_top_at_300_°C_per_s": "1.7e+12", "log10_rate_constant_per_s": {"rev-vdW-DF2": [6.0, 7.1, 7.9], "r²SCAN+rVV10": [5.2, 6.5, 7.4], "optB88-vdW": [4.7, 6.0, 7.0], "RPBE": [-0.4, 1.8, 3.4], "range": [6.4, 5.3, 4.5], "range_without_RPBE": [1.3, 1.1, 0.9]}}, "backward": {"rev-vdW-DF2_zero_point_change_to_the_top_eV": -0.1, "rev-vdW-DF2_prefactor_over_the_top_at_300_°C_per_s": "1.3e+13", "log10_rate_constant_per_s": {"rev-vdW-DF2": [3.7, 5.4, 6.6], "r²SCAN+rVV10": [1.9, 4.0, 5.4], "optB88-vdW": [3.9, 5.6, 6.8], "RPBE": [4.7, 6.2, 7.3], "range": [2.8, 2.2, 1.9], "range_without_RPBE": [2.0, 1.6, 1.4]}}, "from_the_gas": {"about": "Of an ideal gas that is trapped at every collision, and then either leaves or takes this step, on 15 sites a nm². It assumes a free way to where the path begins, which may be a ready hole in the layer, so the real chance may be orders of magnitude lower.", "collisions_per_site_and_s_at_10_Pa": [7100.0, 6500.0, 6000.0], "log10_chance_per_collision_if_the_way_in_is_free": {"rev-vdW-DF2": [-6.2, -5.4, -4.8], "r²SCAN+rVV10": [-6.8, -5.9, -5.3], "optB88-vdW": [-6.9, -6.0, -5.4], "RPBE": [-16.0, -13.5, -11.7], "range": [9.8, 8.1, 6.9], "range_without_RPBE": [0.7, 0.6, 0.6]}}}, "in_rev-vdW-DF2": {"apart": {"HI*": "it lies clear of the slab", "H*": "H to 1 Al and 1 Ta", "I*": "I to 2 Al and 1 Ta"}, "along_the_path": {"before": {"eV_against_the_top_on_the_structures_mesh": -0.45, "parting_I1–H2_Å": 1.64, "bonded": "it lies clear of the slab"}, "top": {"eV_against_the_top_on_the_structures_mesh": 0.0, "parting_I1–H2_Å": 1.86, "bonded": "I to 1 Al"}, "after": {"eV_against_the_top_on_the_structures_mesh": -1.77, "parting_I1–H2_Å": 3.68, "bonded": "I to 1 Al; H to 1 Al and 1 Ta"}}, "at_the_top": {"bonds_to_the_slab_Å": {"I1–Al(s)": [3.25]}, "own_bonds_Å": {"I1–H2": 1.86}, "bader_charge_e": -0.34, "bader_charges_e": {"I1": -0.2, "H2": -0.14}, "work_function_eV": {"the_layer_alone": 5.19, "with_it": 5.2}, "wavenumbers_cm-1": "388i 43 71 142 384 589", "to_the_nearest_spectators_Å": ["I1–I(l) 3.78", "I1–I(l) 3.84", "I1–I(l) 3.90"], "structure_Å": "I1 0.00 0.00 2.46; H2 0.94 -0.43 0.91; Al(s) 0.67 1.97 -0.04; I(l) 1.59 3.41 2.12; I(l) -0.61 -3.67 1.51; I(l) -2.90 2.61 2.26"}}, "notes": ["On the clean face's lowest proposed path DFT found no saddle, as it only falls towards the products, so there is no top to compare."], "doubts": ["Some of these results are doubtful; see the notes after them."], "notes_on_the_results": {"doubts": ["In rev-vdW-DF2 2 of 5 starts of HI* on the clean face didn't stay as they were. The lowest of those became H* + I*, 1.38 eV below the given state, which may be short-lived.", "H*, with the layer, moves an atom of the slab by about 1.73 Å, so it doesn't simply lie on the face as that was cut.", "In rev-vdW-DF2 1 of 7 starts of I* didn't stay as they were. The lowest of those moved an atom of the surface by 2.0 Å, 0.76 eV below the given state, which may be short-lived."]}, "run_times": ["a search for a fragment's layers with the learned potential PET-MAD (102 atoms): 1,970 s on 16 vCPUs (AMD EPYC).", "anneals by molecular dynamics, and relaxations with a learned potential, and not DFT (93 atoms): 127 s on one shared H100.", "relaxations with a learned potential, and not DFT (93 atoms): 2 s on one shared H100.", "rev-vdW-DF2 relaxation of a slab in our DFT code, 5 runs (93 atoms): 80 to 271 s each on 16 vCPUs (AMD EPYC, Intel Xeon).", "rev-vdW-DF2 single point on a slab in our DFT code, with a search for lower electronic states, 4 runs (93 to 95 atoms): 32 to 364 s each on 16 vCPUs (AMD EPYC, Intel Xeon).", "a search for a fragment's poses with the learned potential PET-MAD (86 atoms): 101 s on 16 vCPUs (AMD EPYC).", "a search for a step's saddles with the learned potential PET-MAD, 2 runs (86 to 95 atoms): 1,577 to 2,029 s each on 16 vCPUs (AMD EPYC, Intel Xeon).", "a search for a fragment's poses among spectators with the learned potential PET-MAD (95 atoms): 303 s on 16 vCPUs (AMD EPYC).", "rev-vdW-DF2 search for a saddle and its ends in our DFT code, with the learned potential PET-MAD choosing the steps (95 atoms): 1,258 s on 16 vCPUs (Intel Xeon).", "r²SCAN+rVV10 single point on a slab in our DFT code, with a search for lower electronic states, 2 runs (93 to 95 atoms): 157 to 182 s each on 16 vCPUs (AMD EPYC).", "optB88-vdW single point on a slab in our DFT code, with a search for lower electronic states, 2 runs (93 to 95 atoms): 59 to 88 s each on 16 vCPUs (AMD EPYC, Intel Xeon).", "RPBE single point on a slab in our DFT code, with a search for lower electronic states, 2 runs (93 to 95 atoms): 45 to 115 s each on 16 vCPUs (AMD EPYC, Intel Xeon).", "rev-vdW-DF2 force constants of an adsorbate by finite differences in our DFT code (95 atoms): 185 s on 16 vCPUs (AMD EPYC)."]}